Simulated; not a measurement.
{"formula": "AgPdPtO4", "space_group": "Imma", "property": "altermagnetism and spin splitting", "method": {"name": "r²SCAN", "program": "dft", "known_error": "Its classing of a given order agreed with a second analysis for all 137 antiferromagnets in our tests, so it is as sure as the calculated order and structure."}, "notes": ["The values leave out spin–orbit coupling.", "The remaining notes are on the crystal's structure and ground state.", "r²SCAN can choose the wrong magnetic order, or give one to a crystal that really has none."], "caution": "The crystal's structure or ground state is in some doubt; see the notes after the results.", "values": {"is_altermagnet": false, "largest_spin_moment_within_a_sphere_μB": 0.51, "best_other_order_less_best_altermagnet_meV_per_magnetic_atom": -12}, "structure": {"cell": {"a": 6.041, "b": 6.261, "c": 9.56}, "sites": [["Ag", "4e", 0, 0.25, 0.6456], ["Pd", "4c", 0.25, 0.25, 0.25], ["Pt", "4a", 0, 0, 0], ["O", "8h", 0, 0.0367, 0.2099], ["O", "8i", 0.2137, 0.25, 0.0065]], "relaxed_in": "r²SCAN", "starting_structure": "a calculated one from the Alexandria database"}, "ground_state": {"method": "r²SCAN", "program": "dft", "energy_above_hull_meV_per_atom": 70, "magnetic_order": "antiferromagnetic"}, "notes_on_the_results": {"notes": ["In the calculated order, spins are parallel out to 3.02 Å, and opposed in all of the Pd–Pd pairs at 5.71 Å and in none at 6.04 Å. The real crystal's pattern can be another.", "It isn't an altermagnet, since a translation takes one spin's atoms to the other's, which makes the two spins' bands the same at every k-point. Of the orders that were searched, the best altermagnet lies 12 meV per Pd higher. That compares the best order of each sort on the structure and k-points of the search's rougher runs, and so leaves out what each gains by relaxing.", "The remaining notes are on the crystal's structure and ground state.", "Without a U, the gap in r²SCAN of a compound with moments on an open d shell can be several times too narrow."]}}